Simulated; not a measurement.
{"film": "amorphous Al–Sn–Zn oxide (Al:Sn:Zn = 1:2:4)", "defect": "one H in an oxygen vacancy", "series": "Single H atoms in oxygen vacancies in amorphous Al–Sn–Zn oxide (Al:Sn:Zn = 1:2:4), from site to site", "method": "Plane-wave PAW DFT in our DFT code, at the one k-point (¼, ¼, ¼) and at the film's own fixed lattice. r²SCAN found the structures, with the middle of a smooth cutoff at 330 eV in the searches and then at 540 eV. HSE06, DD-PBE0 and HISS are single points at those structures, at 510 eV. DD-PBE0 has 1/ε∞ = 0.287 of exact exchange, by the film's calculated ε∞, and HISS is a double range-separated hybrid. An even number of electrons was relaxed without spin, and then tested for a lower magnetic state in r²SCAN, but in the hybrids only at saddles with a narrow gap. \"HSE06, relaxed\" is no single point, but has each structure converged again in HSE06. At each charge DFT relaxed starting structures about the site, and for a full shell that stayed there a learned potential proposed more. The lowest form at the site was taken, which needn't be the lowest in the cell. Where hops were searched, it then settled, step by step, into any lower minimum that it reaches with its electrons kept, either over less than 0.2 eV or, if that minimum is no hop away, by a way no higher than its lowest hop. Values are for the settled form unless they say otherwise. Only forms with the H on metal were searched, and a hydroxyl beside trapped electrons may lie lower, as one did by 1.1 eV in r²SCAN in a cell of amorphous SnO₂. Further electrons count as the defect's if a metal within 4.2 Å of the H has a good share of them, so their trap may be a new bond beside it. Some starts at −1 moved metals, an O or the H by 1 to 3 Å to make room for one, and how fast such a form arises is unknown. The learned potential followed up only the first round of those starts, and only where that gave a new or lower form. A formation energy has the Fermi level at the conduction edge, counts O from ½O₂ and H from ½H₂ at rest, and has Kumagai and Oba's correction for a charge's images. A level (q/q′) is the Fermi level at which those charges tie. Levels are counted from the same method's conduction edge in the perfect cell, with its atoms at rest, so a negative one is in the gap and a positive one in the band. That edge is at Γ, from a 2×2×2 mesh. Electrons that spread over more than a quarter of the atoms are the band's, and give no value. Atoms' shares and charges, lengths and harmonic wavenumbers are r²SCAN's. A free energy adds the ideal gas and three modes for each atom that comes or goes, and no other change in the film's vibrations or edges. To see whether the glass itself had relaxed, each full shell's form was undone, with any missing O put back in the best of up to 25 holes. A form one hop away wasn't, and may include such a gain. It's the end of one of the lowest few hops, and others may end lower. A metal counts as bonded to O and to H within 2.35 and 2.2 Å for Al, 2.6 and 2.35 Å for Sn and 2.5 and 2.25 Å for Zn. A bond to O is broken or made if it passes that by 0.15 Å on both sides. Coordinates are in Å from the O, the vacant site, the H or the middle of two H.", "film's_making": "The film is modelled by 6 cubic and periodic cells of 165 atoms, with no surface and no hydrogen of their own. They're fully oxidised (Al at +3, Sn at +4, Zn at +2), so no cation dopes them, and they have no carriers. A learned potential cooled each from a melt, at 30 K/ps from 1,900 to 700 K, at no pressure. Its cations began mixed at random, and cells so small can't show whether they would separate. r²SCAN relaxed the cells to zero pressure, though a cube keeps a shear stress, mostly of 1 to 2 GPa, and aged them: it put a vacancy (neutral, and +2) or a proton at each O, or a hydride beside each metal atom, relaxed, undid that and relaxed again, and kept forms that were over 0.04 eV lower with no O–O or metal–metal bond. A wider search can still find lower ones. A sputtered or ALD film isn't made so, and its structure may differ.", "known_errors": "A random sample of defects was repeated, across some tens of amorphous oxides of In or Sn with various other cations. At the same structures, 34 r²SCAN levels differed in VASP by 0.03 eV, and 70 formation energies by 0.05 (root mean squares; 2 and 4% of the gap). From each method's conduction edge, 136 levels lay on average 0.53 eV higher in r²SCAN than in the RPA with G₀W₀'s edge, and 0.38 higher in HSE06 (20 and 14% of G₀W₀'s gap). DD-PBE0's and HISS's differed from the RPA's by 2 and 4% of it (root mean squares), though their gaps are 19 and 23% wider. None of those was a one-electron level, or that of a hydroxyl's own search. The following tests are of the same methods in amorphous In–Ga–Zn oxides, and not in this film. At 34 sites r²SCAN's search was repeated with twice the effort and another seed. Of their 60 forms, 49 kept their energy within 0.05 eV. Seven came out lower, by up to 0.4 eV (about 30% of r²SCAN's gap), and four higher, by up to 0.75. Forms in five compositions were relaxed again in cells eight times as large, in r²SCAN at the lower cutoff and with no new search. Some bare vacancies then gave their electrons to the band, and fell by 0.4 to 1.5 eV (30% of r²SCAN's gap or more), so the small cell can hold forms that a film wouldn't. They were all three neutral ones whose filled level lay within 0.3 eV of the conduction edge, three of 13 from there to 0.7, and seven of nine at +1 within 0.6, but none of 13 deeper forms. With electrons kept at the defect, 39 levels moved by 0.05 eV (root mean square; 4% of that gap), and 81 formation energies by 0.06, but 20 others, in which more than five atoms move over 0.5 Å, by 0.18 (15%). Those tests were made before starts that rearrange the film were added at −1. With about twice the starts, that form's energy then stayed within 0.05 eV at 11 of 16 sites, fell at two, by up to 0.7 eV (about half of r²SCAN's gap), and rose at three, by up to 0.5. In cells eight times as large, 20 forms with two electrons trapped beside one H were relaxed again too. Five of the nine whose filled level lay over r²SCAN's conduction edge or within 0.3 eV of it gave them to the band, but none of 11 deeper ones. With their electrons kept, their levels moved by 0.05 eV (root mean square; 3% of r²SCAN's gap).", "lab_check": "Nothing that this method gives for defects in this film has been checked against measurements. Against six measured amorphous oxides with Sn or Mg, HSE06's gaps were on average 31% too narrow, and HISS's and DD-PBE0's 12 and 15% off (root mean squares). What follows is of the same method in oxides of In, Ga and Zn alone. We found no measured thermodynamic level or formation energy of this defect in an amorphous film, so those and their trends with composition are unchecked. In crystalline ZnO, r²SCAN makes H on an O site a shallow donor, as is observed. Five of hydrogen's harmonic wavenumbers in crystalline ZnO and In₂O₃ were 5.3% from measured ones in r²SCAN (root mean square, with the stretches' anharmonicity taken out), which just misses our bar of 5%. This defect's two were 8% low and 5% high. HSE06's gap of amorphous InGaZnO₄ is 21% under measured ones, and DD-PBE0's and HISS's are 8 to 9% over.", "cell": {"atoms": "Al10 Sn20 Zn40 O95", "side_Å": 12.65, "film's_density_g/cm³": 5.56}, "site": "cell 3, site 139 (Sn2Zn), an O that was chosen at random, apart from its cell's others", "that_O_in_the_perfect_film": {"its_metals_(and_how_many_O_each_has)": "Sn at 1.98 Å (6 O), Sn at 2.00 Å (5 O), Zn at 2.03 Å (6 O)", "Bader_charge_e": -1.27, "electron's_potential_energy_over_the_mean_at_O_eV": -0.45, "atoms_within_3.5_Å_xyz": "O 0.00 0.00 0.00; Sn -1.81 0.52 -0.62; Sn 1.41 0.53 -1.33; Zn 0.81 -1.72 0.70; O 2.55 -0.46 0.04; O -0.52 1.56 -2.04; O -1.80 -1.46 -1.58; O 1.14 -0.91 2.45; O -1.05 -2.72 0.71; O -2.99 -0.19 0.94; O -2.09 2.38 0.22; O -0.96 1.51 2.63; Al -0.17 0.00 3.19; O 0.89 -2.95 -1.07; Al -0.95 -2.95 -1.06; O 2.14 1.93 1.89"}, "cell's_gap_eV": {"r²SCAN": 1.55, "HSE06": 2.68, "DD-PBE0": 3.75, "HISS": 3.61, "HSE06, relaxed": 2.75}, "calculated_static_permittivity_in_the_correction": 12.4, "charges": [{"charge": "+1", "starting_structures": "26", "hydrogen_is": "H on metal", "hydrogen": [{"nearest_O_Å": 2.4, "its_metals": "Sn at 1.72 Å (5 O), Zn at 2.08 Å (5 O)", "Bader_charge_e": -0.38}], "from_the_chosen_site_Å": 0.51, "film's_change": {"furthest_move": "Zn by 0.99 Å", "move_over_0.5_Å": "1 Zn, 1 O and 1 Sn", "bonds_broken": "2 Zn–O", "bonds_made": "1 Sn–O and 1 Zn–O"}, "atoms_within_3.5_Å_xyz": "H 0.00 0.00 0.00; Sn -1.43 0.45 -0.84; Zn 1.11 -1.74 0.26; O 2.34 -0.27 -0.46; O 1.37 -0.88 1.98; O -0.07 1.45 -2.26; O -1.36 -1.48 -1.93; O -0.66 1.49 2.27; Al 0.10 -0.02 2.83; O -0.70 -2.72 0.34; O -2.75 -0.23 0.63; O -1.76 2.36 -0.12; Sn 1.87 0.68 -2.22; Al -0.59 -3.01 -1.43; Zn -2.46 -2.11 1.01; Sn 3.11 0.10 1.50; Al -0.87 3.03 1.43; O 2.41 1.98 1.54", "H's_wavenumbers_cm⁻¹": [1904, 711, 667], "formation_energy_eV": {"r²SCAN": 3.19, "HSE06": 3.2, "DD-PBE0": 3.68, "HISS": 3.8, "HSE06, relaxed": 3.26}, "of_which_the_images'_correction_in_r²SCAN_eV": 0.08, "a_lower_form_one_hop_away": {"hop": "from H on metal to a hydroxyl", "barrier_in_r²SCAN_eV": 0.95, "formation_energy_eV": {"r²SCAN": 3.05, "HSE06": 3.0, "DD-PBE0": 3.53, "HISS": 3.83, "HSE06, relaxed": 3.05}}, "to_add_for_a_free_energy_eV": {"for its O, against 0.2 bar of O₂": {"100 °C": -0.4}, "for its H, against 0.05 bar of H₂": {"100 °C": 0.32}, "note": "Those two gases can't be in equilibrium together. In H₂, water sets a far lower potential for O, which wasn't calculated."}}, {"charge": "0", "starting_structures": "11, of which 1 gave electrons to the conduction band", "hydrogen_is": "H on metal", "hydrogen": [{"nearest_O_Å": 2.629, "its_metals": "Sn at 1.74 Å (5 O)", "Bader_charge_e": -0.41}], "trapped_electrons": {"of_the_highest_filled_level": "Sn with 4 O has 33% (and gains 0.56 e)"}, "from_the_chosen_site_Å": 0.5, "film's_change": {"furthest_move": "O by 0.35 Å", "bonds_broken": "1 Zn–O"}, "trapped_electrons'_Kohn–Sham_level_eV": {"r²SCAN": -0.44, "HSE06": -1.1, "DD-PBE0": -2.06, "HISS": -1.71, "HSE06, relaxed": -1.12}, "formation_energy_eV": {"r²SCAN": 3.54, "HSE06": 3.35, "DD-PBE0": 3.38, "HISS": 3.6, "HSE06, relaxed": 3.37}}, {"charge": "−1", "starting_structures": "88, of which 7 trapped their charge elsewhere in the film and 2 went to another place or bonding", "hydrogen_is": "H on metal", "hydrogen": [{"nearest_O_Å": 2.708, "its_metals": "Sn at 1.73 Å (5 O)", "Bader_charge_e": -0.4}], "trapped_electrons": {"of_the_highest_filled_level": "Sn with 3 O has 35% (and gains 1.03 e)"}, "from_the_chosen_site_Å": 0.66, "film's_change": {"furthest_move": "Zn by 1.17 Å", "move_over_0.5_Å": "1 Zn and 2 O", "bonds_broken": "1 Sn–O and 2 Zn–O", "bonds_made": "1 Zn–O"}, "atoms_within_3.5_Å_xyz": "H 0.00 0.00 0.00; Sn -1.38 0.36 -0.97; Zn 1.34 -1.99 0.26; O 1.48 -1.09 1.99; Sn 1.84 0.07 -2.00; O -0.58 1.38 2.31; O -2.66 -0.43 0.57; Al 0.24 -0.16 2.78; O -1.80 2.17 -0.07; O -1.32 -1.61 -2.01; O -0.52 -2.85 0.22; O 2.80 -0.73 -0.33; O -0.55 1.57 -2.44; Al -0.87 2.88 1.37; Zn -2.32 -2.31 0.84; O 2.50 1.72 1.51; Zn -2.48 0.31 2.43", "H's_wavenumbers_cm⁻¹": [1818, 720, 622], "trapped_electrons'_Kohn–Sham_level_eV": {"r²SCAN": -0.27, "HSE06": -0.92, "DD-PBE0": -1.86, "HISS": -1.46, "HSE06, relaxed": -0.99}, "formation_energy_eV": {"r²SCAN": 3.58, "HSE06": 3.09, "DD-PBE0": 2.66, "HISS": 2.9, "HSE06, relaxed": 3.06}, "of_which_the_images'_correction_in_r²SCAN_eV": 0.11, "to_add_for_a_free_energy_eV": {"for its O, against 0.2 bar of O₂": {"100 °C": -0.4}, "for its H, against 0.05 bar of H₂": {"100 °C": 0.31}, "note": "Those two gases can't be in equilibrium together. In H₂, water sets a far lower potential for O, which wasn't calculated."}}], "level_(+1/−1)_from_the_conduction_edge_eV": {"r²SCAN": 0.2, "HSE06": -0.05, "DD-PBE0": -0.51, "HISS": -0.45, "HSE06, relaxed": -0.1}, "that_level_with_the_lower_forms_one_hop_away_eV": {"r²SCAN": 0.27, "HSE06": 0.05, "DD-PBE0": -0.43, "HISS": -0.46, "HSE06, relaxed": 0.01}, "stable_charge_at_the_conduction_edge,_before_any_hop": {"r²SCAN": "+1", "HSE06": "−1", "DD-PBE0": "−1", "HISS": "−1", "HSE06, relaxed": "−1"}, "those_methods_agree_on_it": false, "formation_energy_of_this_site's_vacancy_with_no_H,_before_any_settling_elsewhere,_by_charge_eV": {"+2": {"r²SCAN": 3.89, "HSE06": 4.14, "DD-PBE0": 5.08, "HISS": 5.08, "HSE06, relaxed": 4.25}, "0": {"r²SCAN": 3.1, "HSE06": 2.86, "DD-PBE0": 2.93, "HISS": 3.22, "HSE06, relaxed": 2.88}}, "energy_of_filling_it_from_H₂,_for_each_H,_with_electrons_at_the_conduction_edge_eV": {"from charge 0 to +1": {"r²SCAN": 0.09, "HSE06": 0.33, "DD-PBE0": 0.75, "HISS": 0.58, "HSE06, relaxed": 0.38}, "from charge +2 to +1": {"r²SCAN": -0.69, "HSE06": -0.94, "DD-PBE0": -1.41, "HISS": -1.28, "HSE06, relaxed": -0.99}}, "notes": ["At charge 0, in r²SCAN, the highest filled level lies over the conduction edge or within 0.6 eV of it, so in a larger cell the band may take its electrons.", "At charge −1, in r²SCAN, the highest filled level lies over the conduction edge or within 0.3 eV of it, so in a larger cell the band may take its electrons.", "In HSE06 and relaxed HSE06, the other charge is the stable one after that hop."], "note_on_the_runs": "A run of rough relaxations has up to four, with the time of all and the steps of the longest.", "run_times": ["rough r²SCAN relaxations of a search, in our DFT code, 45 runs (165 atoms): 97 to 2,214 s each on 4 vCPUs (AMD EPYC, AMD EPYC 9755, Intel Xeon).", "relaxations with a learned potential, and not DFT, 3 runs (165 atoms): 6 to 7 s each on one shared H100.", "r²SCAN relaxation and single point, in our DFT code, 6 runs (165 atoms): 254 to 1,069 s each on 8 vCPUs (AMD EPYC, Intel Xeon).", "single points in HSE06, DD-PBE0, HISS, with the search for lower states, in our DFT code, 4 runs (165 atoms): 38 to 124 s each on one H100.", "HSE06 relaxation and single point, in our DFT code, 4 runs (165 atoms): 22 to 89 s each on one H100.", "r²SCAN force constants by finite differences, in our DFT code, 3 runs (165 atoms): 240 to 494 s each on 8 vCPUs (AMD EPYC 9755, Intel Xeon).", "the molecule O₂ in each method, in our DFT code (2 atoms): 88 s on one H200.", "the molecule H₂ in each method, in our DFT code (2 atoms): 43 s on one H200.", "single points in r²SCAN, HSE06, DD-PBE0, HISS, with the search for lower states, in our DFT code (165 atoms): 117 s on one H100.", "single points in HSE06, with the search for lower states, in our DFT code (165 atoms): 35 s on one H100."]}